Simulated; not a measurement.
{"formula": "CsCe2AgSe4", "space_group": "Cmcm", "property": "magnetic ground state among collinear orders", "method": {"name": "r²SCAN+rVV10", "program": "dft", "known_error": "On compounds of Ce, Yb and the actinides in our tests, it told rightly whether a magnet has a net moment or is an antiferromagnet in 29 of 41, and gave moments to 30 of 43 that have no magnetic order. Its competing phases and elements may have used any of our builds. Put on one zero, their energies agreed within 0.13 meV per atom in nine of ten, but about one magnetic run in fifty ended in another state."}, "notes": ["The moments are spins alone, and a site's is that within a sphere whose radius is about 0.4 of its atom's shortest bond.", "r²SCAN leaves the 4f electron of trivalent Ce at the Fermi level, which can make an insulator a metal. A partly filled 4f shell has several states in r²SCAN, and a calculation can end in one that is up to 0.1 eV per atom above the lowest.", "Beside the open 4f shell of trivalent Ce, Eu or Yb, the gap in r²SCAN+rVV10 usually opens at the 4f levels, and was 4 to 8 times too narrow in our tests on five oxides.", "The moment on Ce is the spin alone, without the orbital moment, which opposes the spin and is usually larger."], "caution": "Some of these results are doubtful; see the notes after them.", "structure": {"cell": {"a": 4.379, "b": 14.809, "c": 15.034}, "sites": [["Cs", "4c", 0, 0.1136, 0.25], ["Ag", "4c", 0, 0.8368, 0.25], ["Ce", "8f", 0, 0.3677, 0.0632], ["Se", "4a", 0, 0, 0], ["Se", "4c", 0, 0.4334, 0.25], ["Se", "8f", 0, 0.2609, 0.6035]], "relaxed_in": "r²SCAN+rVV10", "starting_structure": "a calculated one, made by putting other elements into a structure from the Materials Project or the Crystallography Open Database and relaxing it with the learned potential PET-OMat"}, "values": {"magnetic_order": "antiferromagnetic", "kind_of_order_is_decided_in_this_method": false, "net_moment_μB_per_formula_unit": 0.0, "site_moments_μB": {"Ce": [1.02, -1.02]}, "list_of_orders": [{"order": "the ground state's order (spins opposed in none of the Ce–Ce pairs at 4.35 Å, all at 4.38 Å, half at 4.53 Å, all at 5.62 Å and all at 6.18 Å)", "energy_meV_per_magnetic_atom": -2.1}, {"order": "spins opposed in none of the Ce–Ce pairs at 4.35 Å, all at 4.38 Å, half at 4.53 Å, none at 5.62 Å and all at 6.18 Å", "energy_meV_per_magnetic_atom": -1.7}, {"order": "spins opposed in all of the Ce–Ce pairs at 4.35 Å, all at 4.38 Å, half at 4.53 Å, all at 5.62 Å and none at 6.18 Å", "energy_meV_per_magnetic_atom": -1.7}, {"order": "spins opposed in all of the Ce–Ce pairs at 4.35 Å, none at 4.38 Å, all at 4.53 Å, all at 5.62 Å and all at 6.18 Å", "energy_meV_per_magnetic_atom": -1.6}, {"order": "parallel spins", "energy_meV_per_magnetic_atom": 0}]}, "ground_state": {"method": "r²SCAN+rVV10", "program": "dft", "energy_above_hull_meV_per_atom": 0}, "notes_on_the_results": {"notes": ["By their coarse meshes of k-points, the list's energies can be several meV off.", "The magnetic order is undecided, since the lowest states are too close to rank with confidence. One of them has a net moment of 1.0 μB per formula unit, and the values are for another. Spins are parallel out to 4.35 Å, and opposed in all of the Ce–Ce pairs at 4.38 Å and in half at 4.53 Å. The spins form (112) layers 0.9 to 1.8 Å apart, three up and three down. The pairs that Se bridges at over 140° are Ce–Se–Ce at 5.62 Å (142°) and 6.18 Å (180°), all opposed.", "This is the lowest state found from 15 collinear starts. The list's distances and energies, per Ce, are from rougher runs with fewer k-points, on the structure relaxed from parallel spins. With the full k-points, and relaxed only where that promised a gain, this state lies 1.4 meV per Ce below parallel spins. Relaxing this order promised next to no gain, so its structure is the one to which the parallel start relaxed. The gap depends on the order: in r²SCAN+rVV10 and on the same k-points, another state, with a net moment of 1.0 μB per formula unit, has a gap that is 0.10 eV narrower. The list leaves out further states, from −1.6 up."]}}